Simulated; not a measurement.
{"formula": "Al4SnO7", "space_group": "Pmn2_1", "property": "point defect", "of": {"defect": "O vacancy", "site": ["O", "4b", 0.1479, 0.1957, 0.6646]}, "method": {"name": "r²SCAN supercell at one k-point, searched from several starting structures in PBEsol, corrected for its size, and set against HSE06's band edges", "program": "VASP 6.6.1, with our DFT code for the band edges and the permittivity, and pydefect 0.10.1 for the correction", "known_error": "Seven anion vacancies' levels were 0.6 eV from measured ones on average; formation energies were 0.5 eV off for Schottky and Frenkel pairs, nearly all in halides, and a like calculation of neutral oxygen vacancies was 0.8 eV off."}, "notes": ["The remaining notes are on the crystal's structure and ground state.", "The gap in r²SCAN is typically 20 to 30% too narrow, by our tests."], "caution": "Some of these results are doubtful; see the notes after them.", "structure": {"cell": {"a": 12.64, "b": 5.177, "c": 4.966}, "sites": [["Al", "4b", 0.1207, 0.1699, 0], ["Al", "4b", 0.2443, 0.6732, 0.0139], ["Sn", "2a", 0, 0.6663, 0.3401], ["O", "2a", 0, 0.3104, 0.1005], ["O", "4b", 0.1237, 0.8375, 0.0835], ["O", "4b", 0.1479, 0.1957, 0.6646], ["O", "4b", 0.2199, 0.3643, 0.1676]], "relaxed_in": "r²SCAN", "starting_structure": "a calculated one from the Alexandria database"}, "values": {"host_band_gap_eV": 4.67, "stable_charges": [2, 0], "further_charges_may_be_stable": true, "transition_levels": [{"charges": "+2/0", "above_valence_band_eV": 2.65, "below_conduction_band_eV": 2.02}], "formation_energy_with_fermi_level_at_valence_band_top_eV": {"+2": -2.25, "0": 3.05}, "formation_energy_with_fermi_level_in_mid_gap_eV": 2.42, "growth_for_these_energies": {"favours_the_defect": "most", "chemical_potentials_from_elements_at_0_K_eV": {"O": -2.8}, "in_equilibrium_with": ["the phases into which the crystal would decompose, in its place", "elemental Sn", "solid SnO₂ from the Materials Project"]}}, "ground_state": {"method": "r²SCAN", "program": "our DFT code", "energy_above_hull_meV_per_atom": 110, "magnetic_order": "none"}, "notes_on_the_results": {"notes": ["Charges from +2 to 0 were calculated, in a supercell of 96 atoms whose images lie 10.4 Å apart. There, at one mean-value k-point, away from Γ, VASP relaxed ten defect structures with PBEsol, and then, with r²SCAN, the best at each charge that the defect held. A relaxation stops, often at its first step in the second functional, once it is predicted to gain under 4 meV more in the first or 8 meV in the second, and that gain is counted. One that runs out of steps may have up to 50 meV left. The size correction (after Kumagai and Oba) uses a static permittivity of 5.7 to 8.5 by axis. Of three sites it is on the one that is lowest at a charge of +2, by 0.88 and 2.06 eV in PBEsol. Its other charges were started only there, and on another site its levels may differ. Of the four sites that O has, only three were calculated.", "Aligned by the mean electrostatic potential, HSE06's valence-band top lies 0.50 eV below r²SCAN's, and its conduction-band bottom 0.22 eV above r²SCAN's, whose gap is 3.95 eV with the supercell's settings. These values leave out spin–orbit coupling, which narrows the ground state's gap by 0.02 eV. Unless it is said below, a deep level stays put while those edges move, so its depth changes by that edge's shift.", "The level (+2/0) takes more than one electron at once (negative U), and there the charge +1 lies 0.51 eV higher with its electron self-trapped (and its self-interaction taken out).", "At a charge of +2, one Al atom nearby moves 1.3 Å away from the site, and then has 4 O at 1.73 to 1.86 Å, while one other Al atom moves 0.8 Å away from the site. At a charge of 0, its 2 nearest Al (at first 1.70 Å away) move about 0.2 Å inwards.", "These energies put the crystal 110 meV per atom above its competing phases of other formulas, so it is taken as level with them, which narrows the chemical potentials' range or fixes them.", "No run was made at a negative charge, since the search stops where PBEsol shows no level of the defect's own for more electrons, so such a state isn't ruled out.", "These further numbers aren't settled. The distortion that traps the electron costs 1.90 eV, so that its light would peak at 1.25 eV.", "With the Fermi level at the valence-band top, the formation energy is 0.91 eV at a charge of +1. By these runs that charge is never stable.", "O₂ is taken as no richer than at 1000 K and 1 bar, and all else is at 0 K. With the Fermi level less than 1.12 eV above the valence-band top its energy is below zero, so it would form until it had pushed the Fermi level back. No growth is in equilibrium with so unstable a crystal. Its own atoms' chemical potentials are on average 0.11 eV higher than those that are used, and one element's may be many times that, which would shift the formation energies, but not the levels.", "Only the nearest neighbours are listed, so longer bonds may be left out. HSE06 often makes so wide a gap too narrow, by a few tenths of an eV or, in the widest, by over 2 eV, so levels may lie further from one edge or both than is given, and one just inside the true gap may be missed. The edges' error also passes into the formation energies of charged states, and of those with a shallow or localised carrier."]}, "run_times": {"this_property": ["Our DFT code, r²SCAN single point (24 atoms, 32 k-points): 14 s on 4 vCPUs (AMD EPYC).", "Our DFT code, HSE06 single point with band energies (24 atoms, 18 k-points, bands at 1 k-point): 74 s on 16 vCPUs (AMD EPYC).", "Our DFT code, r²SCAN single point with band energies (24 atoms, 64 k-points, bands at 4 k-points): 19 s on 4 vCPUs (AMD EPYC).", "Our DFT code, r²SCAN DFPT Γ-point phonons, permittivity and Born charges with their ground state (24 atoms, 32 k-points, further k-points of its own for the field's response): 62 s on 16 vCPUs (AMD EPYC).", "pydefect, finite-size charge corrections, 14 runs: 2 to 6 s each on 4 vCPUs, summing to 39 s.", "Its runs, timed or not, include those on the perfect crystal, and any on an element, but not those behind its hull of competing phases."]}}